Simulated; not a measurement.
{"formula": "Ba2LaGaTe5", "space_group": "P-1", "property": "spin–orbit splittings at the band edges", "method": {"name": "r²SCAN with spin–orbit coupling", "program": "dft", "known_error": "In our tests on 11 semiconductors with no atom heavier than tellurium, r²SCAN's split-off energies were typically 5% under the measured ones (in Carrier and Wei, arXiv:cond-mat/0403409), while its gaps are usually too narrow, and its spin splittings have had only one test against measurement (Sakano et al., arXiv:1205.3005)."}, "notes": ["The bands, and so the gap, were made self-consistent with spin–orbit coupling, with no atom moved.", "The crystal has an inversion, which with time reversal keeps every level twofold, so no band's spins are split.", "Coordinates of k are in the reciprocal axes of the conventional cell.", "The remaining notes are on the crystal's structure and ground state.", "The gap in r²SCAN+rVV10 is typically 20 to 30% too narrow, by our tests.", "With spin–orbit coupling a gap in r²SCAN+rVV10 is usually too narrow, so it needn't be nearer the real one than the gap without."], "caution": "Some of these results are doubtful; see the notes after them.", "structure": {"cell": {"a": 7.819, "b": 9.423, "c": 10.204, "alpha": 103.68, "beta": 102.74, "gamma": 107.65}, "sites": [["Ba", "2i", 0.1405, 0.4815, 0.2995], ["Ba", "2i", 0.1528, 0.9893, 0.2916], ["La", "2i", 0.4986, 0.236, 0.9965], ["Ga", "2i", 0.3053, 0.372, 0.6877], ["Te", "2i", 0.0169, 0.7623, 0.509], ["Te", "2i", 0.1848, 0.9034, 0.9384], ["Te", "2i", 0.1922, 0.4036, 0.9231], ["Te", "2i", 0.4816, 0.6521, 0.676], ["Te", "2i", 0.486, 0.1771, 0.6695]], "relaxed_in": "r²SCAN+rVV10", "starting_structure": "a guess, made by putting other elements into a known structure and scaling its cell"}, "values": {"r²SCAN_gap_without_the_coupling_eV": 1.41, "r²SCAN_gap_with_the_coupling_eV": 1.22, "valence_top_at": "Γ", "conduction_bottom_at": "zone-boundary point k = (0.5, 0, −0.5)", "valence_spin_splitting_meV": 0, "valence_spin_splitting_coefficient_α_eV_Å": 0, "conduction_spin_splitting_meV": 0, "conduction_spin_splitting_coefficient_α_eV_Å": 0}, "ground_state": {"method": "r²SCAN+rVV10", "program": "dft", "energy_above_hull_meV_per_atom": 9, "magnetic_order": "none"}, "notes_on_the_results": {"notes": ["Without the coupling, the valence edge at Γ has three levels within 321 meV. With it, the second pair of levels there lies 208 meV lower than the first, and the third 589 meV lower. The closest fit to one threefold level has a split-off energy of 432 meV. That doesn't count as a value, since levels so far apart may be unrelated, and fit by chance.", "Without the coupling, the conduction edge isn't a threefold level that lies clear of the other bands, so it gets no split-off energy."]}, "run_times": {"this_property": ["r²SCAN single point (18 atoms, 18 k-points): 26 s on 4 vCPUs (Intel Xeon).", "r²SCAN single point (18 atoms, 72 k-points): 29 s on 16 vCPUs (Intel Xeon).", "r²SCAN single point with band energies, 4 runs (18 atoms, 18 k-points): from 11 s (bands at 45 k-points) to 28 s (bands at 30 k-points) on 16 vCPUs, summing to 83 s.", "r²SCAN+SOC single point with band energies (18 atoms, 18 k-points, with a search for the band edges over many further k-points): 40 s on 16 vCPUs (Intel Xeon).", "Together these used 42 vCPU-minutes."]}}